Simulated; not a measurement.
{"formula": "C13H8Br2O", "space_group": "Ccc2", "property": "electric field gradients and quadrupole couplings", "method": {"name": "r²SCAN+rVV10", "program": "dft", "known_error": "In our tests on 74 crystals, 83 quadrupole couplings of various elements lay typically 10% from the measured ones, and within 25% four times in five, though small ones can be far off."}, "notes": ["The gradients are for atoms at rest. Vzz is the tensor's principal value of largest size. A coupling is the size of eQVzz/h, for the isotope's tabulated quadrupole moment Q (Stone, IAEA, INDC(NDS)-0833, 2021). A site's number counts its element's sites in the structure's order.", "Our tests had no ²H. Where water or a CH₃, NH₃ or NH₄ group turns, a measured coupling is an average, and can be far smaller.", "The remaining notes are on the crystal's structure and ground state.", "In a crystal of molecules, the gap in r²SCAN+rVV10 was typically 35 to 45% narrower than by G₀W₀ in our tests."], "values": {"sites": {"C1": {"Vzz_1e21_V_per_m2": 4.57, "asymmetry": 0.13}, "C2": {"Vzz_1e21_V_per_m2": 2.65, "asymmetry": 0.24}, "C3": {"Vzz_1e21_V_per_m2": 3.51, "asymmetry": 0.09}, "C4": {"Vzz_1e21_V_per_m2": 3.43, "asymmetry": 0.07}, "C5": {"Vzz_1e21_V_per_m2": 2.58, "asymmetry": 0.27}, "C6": {"Vzz_1e21_V_per_m2": -3.66, "asymmetry": 0.37}, "C7": {"Vzz_1e21_V_per_m2": 2.26, "asymmetry": 0.4}, "H1": {"Vzz_1e21_V_per_m2": 2.86, "asymmetry": 0.06, "isotope": "2H", "quadrupole_coupling_size_MHz": 0.198, "highest_NQR_line_MHz": 0.151}, "H2": {"Vzz_1e21_V_per_m2": 2.83, "asymmetry": 0.04, "isotope": "2H", "quadrupole_coupling_size_MHz": 0.196, "highest_NQR_line_MHz": 0.149}, "H3": {"Vzz_1e21_V_per_m2": 2.88, "asymmetry": 0.06, "isotope": "2H", "quadrupole_coupling_size_MHz": 0.199, "highest_NQR_line_MHz": 0.153}, "H4": {"Vzz_1e21_V_per_m2": 2.85, "asymmetry": 0.07, "isotope": "2H", "quadrupole_coupling_size_MHz": 0.197, "highest_NQR_line_MHz": 0.151}, "O": {"Vzz_1e21_V_per_m2": -17.9, "asymmetry": 0.22, "isotope": "17O", "quadrupole_coupling_size_MHz": 11.1, "highest_NQR_line_MHz": 3.29}, "Br": {"Vzz_1e21_V_per_m2": 73.9, "asymmetry": 0.12, "Vzz_axis": "towards a neighbouring C", "isotope": "79Br", "quadrupole_coupling_size_MHz": 552, "highest_NQR_line_MHz": 277}}}, "structure": {"cell": {"a": 7.034, "b": 26.557, "c": 5.964}, "sites": [["C", "4c", 0.25, 0.25, 0], ["C", "8d", 0.1663, 0.1486, 0.4367], ["C", "8d", 0.1762, 0.1956, 0.3367], ["C", "8d", 0.1778, 0.3413, 0.0099], ["C", "8d", 0.1859, 0.3885, 0.1079], ["C", "8d", 0.2354, 0.1071, 0.3213], ["C", "8d", 0.2464, 0.2987, 0.1226], ["H", "8d", 0.1049, 0.1444, 0.602], ["H", "8d", 0.1184, 0.3367, 0.8434], ["H", "8d", 0.1199, 0.2276, 0.4266], ["H", "8d", 0.1324, 0.4214, 0.0206], ["O", "4c", 0.25, 0.25, 0.7941], ["Br", "8d", 0.2213, 0.0433, 0.4631]], "relaxed_in": "r²SCAN+rVV10", "starting_structure": "a measured one from the Crystallography Open Database"}, "ground_state": {"method": "r²SCAN+rVV10", "program": "dft", "energy_above_hull_meV_per_atom": 218, "magnetic_order": "none"}, "notes_on_the_results": {"notes": ["Among the atoms of Br, Vzz lies along 4 different directions.", "By Löwdin's projections, Br's p orbital along the axis of Vzz holds 1.20 electrons, and the two across it 1.94 each on average. These counts move charge from anions to cations, so they compare only between sites with like neighbours, and to about 0.03 electron. In our tests such counts followed large changes of a gradient, but not always those of about 10%."]}, "run_times": {"this_property": ["r²SCAN+rVV10 single point with electric field gradients (48 atoms, 80 k-points): 28 s on 16 vCPUs (Intel Xeon).", "r²SCAN+rVV10 single point (48 atoms, 80 k-points): 29 s on 16 vCPUs (AMD EPYC).", "Together these used 15 vCPU-minutes."]}}